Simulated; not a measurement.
{"formula": "Ni9ZnAs2", "space_group": "I4/mmm", "property": "plasma frequency and Fermi velocity", "method": {"name": "r²SCAN", "program": "The DFT code and BoltzTraP2 26.3.1", "known_error": "In our tests on 28 metals, its plasma frequencies missed the measured ones by 13% in the median and were mostly too high, most of all in the magnets Fe and FeSn, at 1.7 and 2.6 times the measured."}, "notes": ["BoltzTraP2 interpolated the bands from 1330 irreducible k-points. The sums over the Fermi surface are at 300 K, without spin–orbit coupling. The plasma frequency is Drude's, unscreened. All electrons are taken to have one mean free path λ, which isn't calculated. Correlations that make electrons heavier are left out.", "These are the figures of the magnetic order that is given, and can change much with that order.", "The remaining notes are on the crystal's structure and ground state.", "r²SCAN can give a metal moments that are too large, or that the real one lacks, and can choose the wrong order."], "caution": "The crystal's structure or ground state is in some doubt; see the notes after the results.", "structure": {"cell": {"a": 3.575, "c": 20.943}, "sites": [["Ni", "2a", 0, 0, 0], ["Ni", "4d", 0, 0.5, 0.25], ["Ni", "4e", 0, 0, 0.3357], ["Ni", "8g", 0, 0.5, 0.0826], ["Zn", "2b", 0, 0, 0.5], ["As", "4e", 0, 0, 0.169]], "relaxed_in": "r²SCAN", "starting_structure": "a calculated one, made by putting other elements into a structure from the Materials Project or the Crystallography Open Database and relaxing it with the learned potential PET-OMat"}, "values": {"plasma_frequency_eV": 2.63, "rms_fermi_velocity_1e5_m_per_s": 2.28, "resistivity_times_mean_free_path_1e-16_ohm_m2": 19.1, "lowest_plasma_frequency_eV": 2.07, "highest_plasma_frequency_eV": 2.87, "resistivity_times_mean_free_path_along_best_axis_1e-16_ohm_m2": 15.6, "resistivity_times_mean_free_path_along_worst_axis_1e-16_ohm_m2": 35.0}, "ground_state": {"method": "r²SCAN", "program": "dft", "energy_above_hull_meV_per_atom": 63, "magnetic_order": "antiferromagnetic", "kind_of_order_is_decided_in_this_method": false}, "notes_on_the_results": {"notes": ["The plasma frequency is 2.87 eV in the ab plane and 2.07 along c, with a root mean square of 2.63. On their own k-mesh, these sums have 0.57 states per eV and atom at the Fermi level.", "The resistivity times λ is 15.6 × 10⁻¹⁶ Ω m² in the ab plane and 35.0 along c, with a harmonic mean of 19.1.", "The remaining notes are on the crystal's structure and ground state.", "The magnetic order is undecided, since the lowest states are too close to rank with confidence."]}, "run_times": {"this_property": ["r²SCAN single point with band energies, 20 runs (24 atoms, 392 k-points, spin-polarised): from 36 s (bands at 45 k-points) to 4.2 min (bands at 160 k-points) on 16 vCPUs, summing to 41 min.", "BoltzTraP2, band interpolation and Boltzmann transport, 5 runs (24 atoms, 42 bands): from 7 s (45 irreducible k-points) to 24 s (1,330 irreducible k-points) on 4 vCPUs (AMD EPYC), summing to 65 s.", "Together these used 11 vCPU-hours."]}}